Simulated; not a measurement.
{"formula": "CoGaCrO4", "space_group": "P4_122", "property": "lattice thermal conductivity", "of": {"temperature_K": 300}, "method": {"name": "the phonons' Boltzmann equation with three-phonon, four-phonon and isotope scattering but none by spins, and wave-like tunnelling between branches, on forces from r²SCAN+U", "program": "The DFT code, phono3py 4.13 and FourPhonon 1.3, with our own scripts for the force constants", "known_error": "In our test of r²SCAN near 300 K on 44 crystals that are bonded in three dimensions, it lay typically 13% above single crystals' measured values and 50% above polycrystals', and one in ten was off by a factor of 2. None of those was a metal or a magnet, or held hydrogen."}, "notes": ["The conductivity is a mean over directions, for the perfect lattice as it is at 0 K, whether or not that survives to this temperature.", "The force constants were fitted to the forces in 50 randomly displaced supercells, with Born charges found by perturbation theory with PBEsol+U, on the crystal as relaxed in that, with a U of 3.32 eV on Co and 2.8 eV on Cr.", "The forces are those of the ferrimagnetic state that was calculated, at 0 K. Heat that the spins carry is left out, and so is their scattering of phonons. That scattering would lower the lattice's part, above all where the spins are disordered. In our test at 300 K, MnF₂, MnO and MnTe, and NiO and Fe₂O₃ with a U, came out at 0.7 to 1.4 times their measured conductivities, but Cr₂O₃ at 3.4 times.", "The strongest bonds set the cubic forces' share, which says little of a loosely held atom.", "The carriers' medians are weighted by the heat that each mode carries, and that of the free path needn't be the product of the other two. These medians follow whichever modes still carry the heat, so more scattering can raise them.", "Branches are counted from the lowest at each wavevector.", "The phonons' mesh has 245 wavevectors, and a listed mode's share of the heat is that of all its equivalent wavevectors together. The modes nearest Γ also stand for the longer waves that the mesh misses, so their shares, and those of the lowest frequencies, depend on the mesh.", "Tunnelling between branches is in the conductivity, and is left out of the shares of the heat and of the medians.", "The crystal is taken as perfectly ordered, and any mixing of its elements on one kind of site, as in a solid solution, would usually lower the conductivity, and greatly if their masses differ widely.", "An element's sites are numbered in the order in which the structure lists them.", "The heat capacity and the diffusivity too are the vibrations' alone.", "Wavevectors q are in the reciprocal axes of the conventional cell.", "The remaining notes are on the crystal's structure and ground state.", "In our tests on oxides, the gap in r²SCAN with a U missed measured ones by 0.5 eV on average, and was about as often too wide as too narrow.", "r²SCAN+U can choose the wrong magnetic order, or give one to a crystal that really has none."], "structure": {"cell": {"a": 5.915, "c": 8.361}, "sites": [["Co", "4c", 0.2515, 0.2515, 0.375], ["Ga", "4a", 0, 0.2482, 0], ["Cr", "4b", 0.5, 0.2484, 0], ["O", "8d", 0.0223, 0.2488, 0.7625], ["O", "8d", 0.249, 0.4741, 0.9883]], "relaxed_in": "r²SCAN+U (U = 2.3 eV on Co and 1 eV on Cr)", "starting_structure": "a calculated one from the Open Quantum Materials Database"}, "values": {"conductivity_W_per_m_K": 26, "conductivity_by_axis_W_per_m_K": {"a": 25, "b": 25, "c": 27}, "isotopically_pure_conductivity_W_per_m_K": 26, "conductivity_in_100_nm_grains_W_per_m_K": 9.5, "conductivity_by_axis_within_one_100_nm_grain_W_per_m_K": {"a": 9.3, "b": 9.3, "c": 10}, "frequency_below_which_heat_is_carried_in_100_nm_grains_cm-1": {"50%": 97, "90%": 210}, "percent_of_heat_by_the_lowest_three_branches_in_100_nm_grains": 68, "lattice_thermal_diffusivity_mm2_per_s": 8.7, "isochoric_heat_capacity_MJ_per_m3_K": 2.95, "heat_carriers": {"median_free_path_nm": 200, "median_speed_km_per_s": 4.0, "median_lifetime_ps": 38, "percent_of_heat_capacity_that_carries_half_the_heat": 0.45}, "frequency_below_which_heat_is_carried_cm-1": {"50%": 69, "90%": 126}, "percent_of_heat_by_frequency_cm-1": {"0 to 40": 19, "40 to 60": 18, "60 to 80": 25, "80 to 100": 15, "100 to 120": 10, "120 to 140": 7, "140 to 160": 1, "160 to 180": 1, "over 180": 5}, "percent_of_heat_by_branch": {"1": 26, "2": 35, "3": 25, "4": 4, "5": 4, "6": 0, "7 to 84": 6}, "modes_that_carry_the_most_heat": [{"branch": 2, "at": "q = (1/7, 0, 0)", "equivalent_wavevectors": 4, "frequency_cm-1": 35, "speed_km_per_s": 4.3, "lifetime_ps": 220, "percent_of_heat": 7.0}, {"branch": 3, "at": "q = (1/7, 0, 0)", "equivalent_wavevectors": 4, "frequency_cm-1": 60, "speed_km_per_s": 7.3, "lifetime_ps": 74, "percent_of_heat": 6.6}, {"branch": 3, "at": "q = (1/7, 0, 1/5)", "equivalent_wavevectors": 8, "frequency_cm-1": 86, "speed_km_per_s": 7.3, "lifetime_ps": 34, "percent_of_heat": 5.2}, {"branch": 2, "at": "q = (1/7, 0, 1/5)", "equivalent_wavevectors": 8, "frequency_cm-1": 42, "speed_km_per_s": 3.8, "lifetime_ps": 97, "percent_of_heat": 3.9}, {"branch": 2, "at": "q = (1/7, 1/7, 1/5)", "equivalent_wavevectors": 8, "frequency_cm-1": 60, "speed_km_per_s": 4.2, "lifetime_ps": 77, "percent_of_heat": 3.5}, {"branch": 1, "at": "q = (0, 0, 1/5)", "equivalent_wavevectors": 2, "frequency_cm-1": 35, "speed_km_per_s": 4.3, "lifetime_ps": 220, "percent_of_heat": 3.4}, {"branch": 2, "at": "q = (0, 0, 1/5)", "equivalent_wavevectors": 2, "frequency_cm-1": 35, "speed_km_per_s": 4.2, "lifetime_ps": 210, "percent_of_heat": 3.1}, {"branch": 1, "at": "q = (1/7, 1/7, 0)", "equivalent_wavevectors": 4, "frequency_cm-1": 48, "speed_km_per_s": 4.1, "lifetime_ps": 120, "percent_of_heat": 2.8}], "heat_capacity_weighted_anharmonic_linewidth_percent_of_frequency": 0.97, "cubic_forces_at_classical_thermal_displacements_percent_of_harmonic": 15, "four_phonon_percent_of_heat_carrying_phonons_scattering": 4, "tunnelling_percent_of_conductivity": 2}, "ground_state": {"method": "r²SCAN+U", "program": "dft", "energy_above_hull_meV_per_atom": 2, "magnetic_order": "ferrimagnetic"}, "notes_on_the_results": {"notes": ["The conductivity would be 4% higher without four-phonon scattering, and unchanged in the relaxation-time approximation.", "Our own correction for the longest sound waves, which phono3py's mesh samples poorly, gives 20% of the conductivity.", "The grains' walls are taken to scatter every phonon. The conductivity in grains includes 0.45 W/(m K) of tunnelling, which was calculated again with the walls' scattering added to the modes' widths. The values by axis within one grain include tunnelling.", "By the fitted force constants, the lowest optical mode at Γ is 131 cm⁻¹, moving the atoms mostly perpendicular to c, with 45% of its kinetic energy on Ga, 41% on Co and 11% on O; and the lowest mode of the waves that double the cell, at Z, is 82 cm⁻¹, moving the atoms mostly perpendicular to c, with 31% of its kinetic energy on Ga, 27% on Co, 23% on O (12% on O2 and 11% on O1) and 19% on Cr. A mode can be low because its atoms are heavy, so these shares needn't show which atom is held most loosely.", "A separate calculation of its harmonic spectrum, by frozen waves, found no imaginary mode at its own wavevectors."]}, "run_times": {"this_property": ["Drawing of randomly displaced supercells: 2 s on 4 vCPUs (Intel Xeon).", "r²SCAN+U single point, 54 runs (spin-polarised): from 22 s (84 atoms, 4 k-points) to 2.6 min (140 atoms, 2×2×2 k-mesh) on 16 vCPUs, summing to 43 min.", "PBEsol+U single point, 3 runs (28 atoms, spin-polarised): from 18 s (36 k-points) to 60 s (150 k-points) on 4 vCPUs (AMD EPYC), summing to 1.8 min.", "PBEsol+U search for the lowest filling of the orbitals (28 atoms, 8 k-points, spin-polarised, light settings): 40 s on 4 vCPUs (AMD EPYC).", "PBEsol+U relaxation (28 atoms, 36 k-points, spin-polarised, 5 steps): 18 s on 16 vCPUs (AMD EPYC).", "PBEsol+U single point with band energies, 3 runs (28 atoms, 150 k-points, spin-polarised): from 31 s (bands at 47 k-points) to 38 s (bands at 66 k-points) on 16 vCPUs (AMD EPYC), summing to 1.7 min.", "PBEsol+U DFPT permittivity and Born charges with their ground state (28 atoms, 64 k-points, further k-points of its own for the field's response, spin-polarised): 47 s on 16 vCPUs (AMD EPYC).", "phono3py and FourPhonon, phonon Boltzmann transport with three-phonon scattering and randomly sampled four-phonon processes, after a fit of force constants to given forces (28 atoms, 245 three-phonon q-points): 5.2 min on 16 vCPUs (AMD EPYC).", "Together these used 14 vCPU-hours."]}}